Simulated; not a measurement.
{"formula": "PbSe", "space_group": "Fm-3m", "property": "the gap in a hybrid that is tuned to an exact condition in this crystal", "method": {"name": "an optimally tuned hybrid, starting from the crystal as relaxed in r²SCAN+rVV10", "program": "Our DFT code; Quantum ESPRESSO 7.5 and the patched development version 8.0dev_s227 for the tuning; Wannier90 4.0.3", "run_in": "an optimally tuned hybrid", "in_general": "It is a PBE-based variant of Wing et al.'s hybrid (arXiv:2012.03278). Exact exchange has a share 1/ε∞ at long range. At short range it is tuned until removing an electron from a valence Wannier function costs its level's depth. Elements beyond Ni bring spin–orbit coupling. On 16 simple solids' measured cells, ours missed measured gaps by 0.13 eV on average, 0.4 at worst, allowing for omitted zero-point motion. Quantum ESPRESSO gives the energies, Wannier90 the function, pydefect the images' term and our DFT code the bands. Our own scripts find the share and the function's level and spread, and take spin–orbit coupling and off-mesh edges from a simpler hybrid."}, "notes": ["The crystal as relaxed in r²SCAN+rVV10 was calculated, with no atom moved, in a hybrid based on PBE whose share of exact exchange changes smoothly with the distance between electrons, from one value to another, and is half-way at 1.3 Å. That distance, set by a range parameter of 0.2 per bohr, is held fixed. Quantum ESPRESSO and Wannier90 tuned the share, and our DFT code gave the bands.", "The share at short range was tuned on a Wannier function of the topmost isolated valence bands (3 per formula unit), the one whose mean level was highest in a first trial. Its centre is at Se, and its spread is 4.99 Å².", "None of the solids behind this hybrid's stated error has an element beyond Ba, so its error here may be larger."], "caution": "Some of these results are doubtful; see the notes after them.", "structure": {"cell": {"a": 6.14}, "sites": [["Pb", "4a", 0, 0, 0], ["Se", "4b", 0.5, 0.5, 0.5]], "relaxed_in": "r²SCAN+rVV10", "starting_structure": "a measured one from the Crystallography Open Database"}, "values": {"band_gap_by_the_optimally_tuned_hybrid_in_eV": null, "excess_of_the_least_direct_gap_over_the_band_gap_by_the_optimally_tuned_hybrid_in_eV": null, "tuned_share_of_exact_exchange_at_short_range_in_%": 22.6, "spread_of_the_Wannier_function_that_it's_tuned_on_in_Å²": 4.99}, "notes_on_the_results": {"notes": ["At long range the share is 5.7%, the inverse of the electronic permittivity, which by perturbation theory in r²SCAN is 17.6.", "In exact theory, taking an electron out of the highest filled level costs just that level's depth. A solid's bands are too spread out to show whether a hybrid obeys this, so it is asked of the function. In a cell of 26 atoms, with 0.13 eV added for the hole's periodic images, taking the electron out cost 0.01 eV more than the depth at a share of 22%, and 0.05 eV less than the depth at a share of 26%. A straight line through those gives the tuned share, 22.6%. An error of a tenth in the images' term would move that by 0.8 points.", "Band gap in the tuned hybrid, without spin–orbit coupling: 0.67 eV, direct, at L.", "The gap with the coupling isn't given. The coupling leaves r²SCAN with a gap of only 0.05 eV, so this calculation can't rule out that it inverts the bands, which this hybrid would misjudge."]}, "run_times": {"this_calculation": ["Our DFT code, r²SCAN DFPT permittivity and Born charges with their ground state (2 atoms, 9×9×9 k-mesh, 12×12×12 non-uniform k-mesh for the field's response in a reduced basis): 42 s on 4 vCPUs (Intel Xeon).", "pydefect, image-charge correction: 2 s on 4 vCPUs (AMD EPYC).", "Our DFT code, PBE-based global hybrid single point (2 atoms, 6×6×6 k-mesh): 4 s on 16 vCPUs (Intel Xeon).", "Our DFT code, range-separated hybrid single point (2 atoms, 6×6×6 k-mesh): 4 s on 16 vCPUs (Intel Xeon).", "Our DFT code, r²SCAN+SOC single point with band energies (2 atoms, 6×6×6 k-mesh, with a search for the band edges over many further k-points): 13 s on 4 vCPUs (Intel Xeon)."]}}